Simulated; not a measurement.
{"formula": "LuBi2O4Cl", "space_group": "P4/mmm", "property": "Seebeck coefficient against doping and temperature", "of": {"carriers": "holes"}, "method": {"name": "Boltzmann equation at a constant relaxation time, on HSE06's bands with spin–orbit coupling, as our own script fitted them to its levels and r²SCAN's", "program": "The DFT code and BoltzTraP2 26.3.1", "known_error": "In our only tests with gaps over 1 eV in r²SCAN, on three oxides and TiCoSb, whose gaps reach 2.2 eV, it fell short of all 14 measured coefficients, typically by a third. Our checks add no k-points between the lines that a note describes, so a value can occasionally be off by several times what they show, above all where many bands cross near an edge, as in a supercell."}, "notes": ["Each mass is that of one parabolic band with as many holes and the same conductivity or Seebeck coefficient.", "The values without an axis are for grains of all orientations side by side.", "While one sign of carrier conducts, the coefficient depends on how the relaxation time changes with energy, and not on its length. The second set of values has scattering in proportion to the density of states, which in doped crystals missed measurements by more, nearly always falling short, and sometimes had the wrong sign.", "Doping only moves the Fermi level in the static crystal's bands, which is crude at 10²¹ per cm³. Phonon drag and polarons are left out, and whether the crystal can be so doped or so heated isn't calculated.", "The remaining notes are on the crystal's structure and ground state.", "The gap in r²SCAN is typically 20 to 30% too narrow, by our tests.", "With spin–orbit coupling a gap in r²SCAN is usually too narrow, so it needn't be nearer the real one than the gap without."], "caution": "Some of these results are doubtful; see the notes after them.", "values": {"net_doping_per_cm3": [1e+18, 1e+19, 1e+20, 1e+21], "seebeck_coefficient_microvolt_per_K": {"300 K": [572, 374, 186, 66], "600 K": [673, 475, 282, 123], "900 K": [737, 539, 343, 166]}, "seebeck_coefficient_with_scattering_by_density_of_states_microvolt_per_K": {"300 K": [525, 328, 143, -2], "600 K": [606, 408, 214, 44], "900 K": [663, 465, 269, 96]}, "seebeck_coefficient_by_axis_microvolt_per_K": {"a": {"300 K": [570, 373, 185, 63], "600 K": [671, 473, 280, 123], "900 K": [738, 540, 345, 170]}, "c": {"300 K": [574, 377, 189, 73], "600 K": [677, 479, 286, 124], "900 K": [734, 535, 339, 156]}}, "conductivity_over_relaxation_time_1e18_per_ohm_m_s": {"300 K": [0.029, 0.29, 2.9, 25], "600 K": [0.026, 0.26, 2.5, 21], "900 K": [0.022, 0.22, 2.1, 18]}, "conductivity_over_relaxation_time_by_axis_1e18_per_ohm_m_s": {"a": {"300 K": [0.031, 0.31, 3.0, 26], "600 K": [0.027, 0.27, 2.7, 22], "900 K": [0.023, 0.23, 2.2, 19]}, "c": {"300 K": [0.025, 0.25, 2.5, 23], "600 K": [0.023, 0.23, 2.3, 20], "900 K": [0.02, 0.19, 1.9, 17]}}, "fermi_level_below_the_valence_band_top_eV": {"300 K": [-0.11, -0.05, 0.03, 0.17], "600 K": [-0.27, -0.15, -0.03, 0.14], "900 K": [-0.47, -0.29, -0.11, 0.1]}, "conductivity_mass_in_electron_masses": {"300 K": [0.98, 0.98, 0.98, 1.1], "600 K": [1.1, 1.1, 1.1, 1.3], "900 K": [1.3, 1.3, 1.3, 1.5]}, "seebeck_mass_in_electron_masses": {"300 K": [1.8, 1.8, 1.8, 2.3], "600 K": [2.0, 2.0, 2.0, 2.3], "900 K": [2.2, 2.2, 2.2, 2.4]}, "highest_power_factor_over_relaxation_time_1e10_W_per_m_K2_s": {"300 K": null, "600 K": 32, "900 K": 51}, "doping_at_that_power_factor_per_cm3": {"300 K": null, "600 K": 9e+20, "900 K": 1e+21}, "seebeck_coefficient_at_that_power_factor_microvolt_per_K": {"300 K": null, "600 K": 131, "900 K": 166}, "gap_of_these_bands_eV": 2.28}, "structure": {"cell": {"a": 3.83, "c": 8.951}, "sites": [["Lu", "1a", 0, 0, 0], ["Bi", "2h", 0.5, 0.5, 0.2757], ["O", "4i", 0, 0.5, 0.1503], ["Cl", "1b", 0, 0, 0.5]], "relaxed_in": "r²SCAN", "starting_structure": "a measured one from the Crystallography Open Database"}, "ground_state": {"method": "r²SCAN", "program": "dft", "energy_above_hull_meV_per_atom": 0, "magnetic_order": "none"}, "notes_on_the_results": {"notes": ["The bands are r²SCAN's, corrected by a fit to HSE06's own levels at 49 k-points. Near the edges the fit misses a point that is left out of it by about 5 meV, on average.", "The bands have a gap of 2.28 eV, against a gap of 1.64 eV in r²SCAN with spin–orbit coupling.", "Within 0.3 eV of their top, the valence bands have maxima at R (2 valleys) and at a point near k = (0.18, 0, 0) (4 valleys, 0.20 eV lower). Here k is in the reciprocal axes of the conventional cell. Valleys with a barrier of under 15 meV between them count as one. Where two bands cross, the interpolation can make the crossing look like a valley.", "The sums count the calculated bands' states within 1.2 eV of the band edges, with BoltzTraP2's limit on the Fermi function's argument (fd._FD_XMAX) set to 60. For the second set, our script finds the mean squared velocity at each energy in bins of 0.005 meV, on up to eight randomly shifted k-meshes.", "BoltzTraP2 interpolated the bands from 465 k-points that symmetry leaves distinct, and misses further points near the edges by about 1 meV. The crystal's lattice planes lie up to 9.0 Å apart, so each k-point near a band edge was put on a line of 12 across the zone, at right angles to those planes. As a check, the sums were repeated with lines of half as many, and with a Fourier series that is smoother from one line to the next, each time with other random shifts. That changes the given tables of Seebeck coefficients and conductivities by 2% or less, with a coefficient's size taken as at least 86 μV/K and at most 500. Any that it changes by over 5%, or doesn't give, is null, as is an axis's coefficient wherever its conductivity is. So is any mass or power factor that rests on one, or itself changes by over 10%, or whose best doping isn't settled.", "The highest power factor is sought among the dopings of 10¹⁷ to 10²¹ per cm³ that give the coefficient the carriers' own sign, and leave the Fermi level within 0.5 eV of the gap. At 900 K it is still rising at one of those limits."]}, "run_times": {"this_property": ["r²SCAN+SOC single point with band energies, 5 runs (8 atoms, 72 k-points): from 9 s (bands at 32 k-points) to 17 s (bands at 99 k-points) on 16 vCPUs (AMD EPYC), summing to 60 s.", "r²SCAN+SOC single point with band energies (8 atoms, 72 k-points, bands at 10 k-points): 16 s on 4 vCPUs (Intel Xeon).", "Gaussian-process model of a hybrid's correction to the bands, 3 runs: 1 s each on 4 vCPUs, summing to 3 s.", "HSE06+SOC single point with band energies, 2 runs (8 atoms, 36 k-points, light settings): 33 s (bands at 22 k-points) and 37 s (bands at 17 k-points) on 16 vCPUs (AMD EPYC).", "r²SCAN+SOC single point with band energies, 2 runs (8 atoms, 72 k-points): 38 s (bands at 132 k-points) and 41 s (bands at 133 k-points) on 16 vCPUs (Intel Xeon).", "BoltzTraP2, band interpolation and Boltzmann transport, 3 runs (8 atoms, 5 bands): from 9 s to 12 s (both of those: 465 irreducible k-points) on 4 vCPUs (AMD EPYC), summing to 32 s.", "BoltzTraP2, band interpolation and search for valleys (8 atoms, 5 bands, 206 irreducible k-points): 3 s on 4 vCPUs (AMD EPYC).", "Together these used 59 vCPU-minutes."]}}